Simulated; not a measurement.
{"formula": "NaSrAs", "space_group": "P-62m", "property": "piezoelectric response", "method": {"name": "r²SCAN+rVV10, from the Berry phases and stresses of strained cells, the Born charges and the vibrations at Γ, at 0 K, with the response to a field in r²SCAN", "program": "dft", "known_error": "In our tests of r²SCAN on three crystals like wurtzite, d₃₃ was 2 to 20% from the measured one, and a soft crystal's coefficients, or those whose electrons' and atoms' parts largely cancel, can be much further off."}, "notes": ["The coefficients are the independent ones of one domain, in Voigt's notation, with x along a and y in the plane of a and b. e is for a held strain, and d for a free crystal. Both change sign in the inverted crystal.", "The remaining notes are on the crystal's structure and ground state.", "The gap in r²SCAN+rVV10 is typically 20 to 30% too narrow, by our tests."], "values": {"largest_longitudinal_e_C_per_m2": 0.1, "largest_longitudinal_d_pC_per_N": 1.8, "largest_shear_d_pC_per_N": 3.6, "size_of_hydrostatic_d_pC_per_N": 0.0, "largest_longitudinal_g_mV_m_per_N": 13.4, "largest_thickness_coupling_k2_percent": 0.1, "largest_shear_thickness_coupling_k2_percent": 0.3, "largest_clamped_film_e31f_C_per_m2": 0.12, "largest_harvesting_figure_GPa": 0.11, "e_C_per_m2": {"e11": -0.1}, "d_pC_per_N": {"d11": -1.8}, "elastic_constants_GPa": {"C11": 72.8, "C12": 18.3, "C13": 20.3, "C33": 87.0, "C44": 32.8}}, "structure": {"cell": {"a": 7.79, "c": 4.57}, "sites": [["Na", "3f", 0.2416, 0, 0], ["Sr", "3g", 0.5842, 0, 0.5], ["As", "1b", 0, 0, 0.5], ["As", "2c", "1/3", "2/3", 0]], "relaxed_in": "r²SCAN+rVV10", "starting_structure": "a measured one from the Crystallography Open Database"}, "ground_state": {"method": "r²SCAN+rVV10", "program": "dft", "energy_above_hull_meV_per_atom": 0, "magnetic_order": "none"}, "notes_on_the_results": {"notes": ["The longitudinal e is largest in size along a, at −0.10 C/m². Of that, −0.13 comes from the electrons with the atoms held, and +0.03 from the atoms' shifts.", "A plate's most nearly longitudinal thickness vibration has a coupling k² of up to 0.1%, with the plate's normal along a. Along it, the static permittivity with the cell held is 15.3, and the stiffness against stretching is 73 GPa. A shear thickness vibration's k² is up to 0.3%, with the normal along the lattice's [1 −1 0]. Its motion is along (x, y, z) = (0.50, 0.87, 0.00), with an e of 0.10 C/m² in size and a stiffness at zero field of 27.2 GPa. The static permittivity along that normal is 15.3.", "In a film that its substrate holds in the plane, the transverse coefficient e₃₁,f, which is the charge on its faces for a stretch in the plane, is up to 0.12 C/m² in size, with the film's normal along a. With that normal, e₃₁,f is +0.12 C/m² for a stretch along (x, y, z) = (0.00, 1.00, 0.00), against +0.03 for one across that. Of the +0.12, +0.16 comes from the electrons with the atoms held, and −0.04 from the atoms' shifts. The harvesting figure e₃₁,f²/ε is up to 0.11 GPa, with the normal along a, where the film's relative permittivity is 15.3.", "In size, the largest longitudinal d is 1.8 pC/N, along a. The largest voltage coefficient g of a plate with electrodes on its faces, which is d over the free crystal's permittivity, both along its normal, is 13.4 mV m/N, along a. The largest shear coefficient of any cut is 3.6 pC/N in size, with the field along the lattice's [1 −1 0], and the shear in a plane that contains the field. The crystal isn't polar, so an equal pressure on all sides gives no polarisation."]}, "run_times": {"this_property": ["r²SCAN+rVV10 finite-difference Γ-point phonons with their ground state (9 atoms, 112 k-points): 56 s on 16 vCPUs (AMD EPYC).", "r²SCAN DFPT permittivity and Born charges with their ground state (9 atoms, 112 k-points, 360-point k-mesh for the density and further k-points of its own for the field's response): 48 s on 16 vCPUs (AMD EPYC).", "r²SCAN+rVV10 single point with Berry-phase polarisation, 3 runs (9 atoms, 200 k-points): 15 to 17 s each on 4 vCPUs (AMD EPYC), summing to 48 s.", "r²SCAN+rVV10 single point with Berry-phase polarisation, 2 runs (9 atoms, 200 k-points): 12 to 15 s each on 16 vCPUs (AMD EPYC).", "Together these used 38 vCPU-minutes."]}}